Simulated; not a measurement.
{"material": "amorphous SiO₂/largely crystalline HfO₂ with an oxide layer of 50% Nb and 50% Tm, at 10.9×10¹⁴ cations/cm²", "family": "thinner and thicker dipole layers between amorphous silica and largely crystalline hafnia", "design": {"dopant": "Nb", "codopant": "Tm", "share": 50, "cations": 12}, "added_cations_1e14_per_cm2": {"Nb": 5.44, "Tm": 5.44}, "method": "Learned potentials made this structure. NEP89 quenched the two films, and PET-MAD relaxed them, and then, with every mass set to 25 u, melted the middle of the stack at 5000 K, held it at 3200 K for 4.5 ps, cooled it to 1400 K in 9 ps and then to 100 K, and relaxed it. r²SCAN in our DFT code at 500 eV (PAW, Γ point, dipole correction) then relaxed it for up to 12 steps, towards 0.12 eV/Å. Atoms tagged 0 stayed where the potentials put them, and those tagged 2 moved as one body. The undoped stacks' and crystalline oxides' values were calculated beforehand in our DFT code, with the same PAW files. A threshold shift is the vacuum step of a blank, which is the same stack with a layer of HfO₂, less this stack's. The learned potential is poor for open 4f shells, so it melted Lu in place of Tm, and only the DFT relaxation tells the two apart. There Tm is trivalent, with its 4f electrons held in the core, so their levels are left out of the gap. The blank's layer has as many cations as this one. What HSE06 adds to the blank is taken from a blank with eight. No cell was tested for whether bonds still join the silica to the hafnia.", "check_against_measurements": "At this dose the method failed its check. With La, Al and Y, mean shifts from the blank were 0.37 V off, where predicting no shift gives 0.29, though the three came out in the measured order. From the stack with no layer, which wasn't the check's zero, they were 0.20 V off. The measured values were interpolated or scaled from other doses, and the other elements and quantities are unchecked at this one. No measured shift was compared for Nb. No measured shift was compared for Tm.", "limits": "There is no silicon channel, gate metal or fixed charge, and the layer was put at the interface by hand. The potentials have no explicit long-range electrostatics. PET-MAD's energies favour large dipoles more than r²SCAN's do, so it probably exaggerates differences between layers. The slab's free faces can set its gap. The melt's height is fixed by an assumed volume for each oxide, which the added thickness mostly repeats.", "note": "This is one small glass. Its step scatters from glass to glass by 0.6 to 1.2 V, depending on the layer, so only the mean of many is a prediction. A state's shares are as our DFT code divides it among the atoms, and another division would give other shares.", "caution": "Some of these results are doubtful; see the notes after them.", "zero_of_the_shifts": "The blank only adds HfO₂ to HfO₂, which should shift nothing, yet its vacuum step lies 0.41 ± 0.05 V from that of the stack with no layer, for an unknown cause. So the zero of these shifts is unsure by about that much, and those from the blank were mostly more negative than the measured ones. This layer's mean shift is negative from the blank and positive from the stack with no layer, so the calculation doesn't show which way it moves a threshold.", "threshold_shift_of_all_cells_V": {"mean": -0.107, "standard_error": 0.078, "cells": 128, "mean_from_the_stack_with_no_layer": 0.303}, "r2SCAN": {"vacuum_step_hafnia_less_silica_eV": -2.778, "slab_gap_eV": 2.559, "highest_filled_state_shares": {"O": 0.96, "Si": 0.04, "Hf": 0.0, "Nb": 0.0, "Tm": 0.0}, "lowest_empty_state_shares": {"O": 0.31, "Si": 0.0, "Hf": 0.06, "Nb": 0.63, "Tm": 0.0}, "threshold_shift_V": 0.787, "largest_force_left_eV_per_angstrom": 0.035, "dopants": {"Nb": {"effective_coordination_number": 4.91, "oxygen_bond_angstrom": 1.947, "share_of_its_oxygens_on_Si": 0.19, "share_of_its_oxygens_on_Hf": 0.65}, "Tm": {"effective_coordination_number": 5.24, "oxygen_bond_angstrom": 2.198, "share_of_its_oxygens_on_Si": 0.38, "share_of_its_oxygens_on_Hf": 0.5}}, "Si_O_Si_bridges": 41, "oxygens_on_one_Si": 14, "O_O_bonds": 0}, "structure_from_the_learned_potentials": {"cell_angstrom": [10.5, 10.5, 32.0], "elements": "O O Si O Si Si Si O O O O Si O O O O O O O Si O Si O Si O Si Si O O Si O Si O O O O O Si O O Si O Si Si O O Si O O O O Si Si O O O Si O Si O O O O O O O O Si O Si Si O Hf O O Hf O Hf O O Hf O Hf O O O O O Hf Hf O O Hf O O O O Hf O O Hf O O O O O O O Hf Hf O O O O Hf O Hf O Hf Hf O O Hf Hf Hf O O Hf O O Hf O Hf O O O O Hf O Hf O O O O O Nb O O Tm Nb Nb O O O Nb Tm Tm O Nb Nb O Tm O O O O O O O O O O O O O O Tm Tm O O", "tags": "011100011011011010010101011011011011110001000101111110110001100010011101221111111222212112211211212112111122122121222221122211212222211122112121111111111111111111111111111111111111", "positions_angstrom": [[1.367, 3.552, 9.434], [1.128, 4.905, 11.57], [7.968, 5.039, 10.702], [5.265, 4.708, 13.884], [2.68, 0.043, 7.639], [1.785, 3.06, 7.938], [7.221, 2.867, 6.323], [3.759, 0.432, 12.208], [8.731, 9.082, 11.33], [1.906, 1.447, 7.871], [7.634, 1.053, 11.363], [4.489, 9.495, 12.196], [5.672, 4.278, 9.026], [9.479, 0.517, 14.391], [6.074, 9.552, 11.803], [3.459, 10.0, 8.985], [4.146, 8.859, 13.669], [0.466, 3.497, 7.013], [2.461, 7.602, 8.965], [2.848, 1.65, 12.796], [6.526, 1.433, 5.922], [0.426, 3.796, 16.695], [8.234, 2.994, 7.675], [7.43, 9.999, 10.988], [9.153, 5.465, 6.945], [4.856, 5.673, 15.089], [8.613, 2.294, 11.741], [6.089, 9.77, 7.156], [10.079, 1.612, 11.931], [5.243, 3.124, 13.395], [8.081, 5.749, 9.264], [10.355, 8.888, 11.193], [2.392, 2.547, 11.542], [5.876, 3.805, 6.536], [1.554, 1.168, 13.644], [8.993, 5.651, 11.755], [6.419, 5.342, 11.158], [2.148, 3.952, 10.802], [10.291, 7.312, 8.258], [7.688, 7.738, 7.733], [4.943, 3.433, 7.846], [8.441, 3.012, 13.194], [8.811, 6.591, 8.066], [9.366, 3.856, 6.793], [3.839, 0.305, 6.491], [3.792, 8.492, 11.125], [5.399, 0.698, 6.888], [3.62, 4.694, 10.616], [0.161, 6.066, 13.677], [8.297, 7.894, 15.205], [5.741, 7.062, 15.23], [0.039, 5.969, 12.12], [7.054, 7.476, 16.125], [5.242, 8.067, 8.946], [8.343, 3.443, 10.631], [3.76, 2.564, 13.766], [3.756, 8.474, 9.517], [8.5, 3.417, 5.403], [6.584, 8.789, 8.323], [5.367, 3.14, 11.747], [0.333, 7.369, 11.366], [1.533, 9.385, 7.342], [3.312, 3.668, 7.636], [7.314, 9.8, 9.372], [6.298, 2.203, 14.171], [0.505, 9.265, 9.735], [5.182, 1.82, 8.078], [0.08, 0.644, 13.169], [7.182, 6.228, 17.188], [5.227, 4.356, 10.642], [1.046, 8.33, 8.521], [0.443, 9.732, 12.437], [8.456, 9.656, 25.062], [4.958, 0.592, 26.589], [8.379, 1.551, 22.779], [4.989, 0.146, 21.271], [10.243, 9.642, 21.005], [4.948, 5.43, 21.206], [8.46, 6.155, 19.466], [4.898, 4.119, 22.822], [10.128, 2.842, 22.449], [10.203, 5.524, 24.781], [1.451, 4.405, 25.066], [3.206, 0.268, 24.778], [3.204, 5.516, 24.771], [2.009, 3.411, 17.109], [10.206, 0.273, 24.77], [6.692, 9.314, 20.931], [3.176, 2.746, 22.424], [6.705, 6.992, 26.163], [1.453, 0.59, 26.591], [6.614, 6.713, 20.983], [6.602, 1.078, 18.265], [1.451, 3.032, 26.54], [4.996, 6.859, 22.778], [8.456, 4.11, 22.959], [4.95, 3.034, 26.544], [6.714, 2.724, 22.488], [3.203, 2.99, 24.584], [3.256, 6.569, 21.053], [8.351, 0.176, 21.195], [8.452, 5.844, 26.597], [1.947, 9.448, 19.033], [3.276, 9.424, 21.139], [3.389, 1.415, 20.775], [1.36, 1.615, 22.367], [10.204, 8.247, 24.584], [6.704, 8.245, 24.58], [6.716, 8.039, 22.519], [10.205, 6.994, 26.169], [4.954, 5.842, 26.586], [8.52, 9.305, 22.869], [10.206, 2.997, 24.583], [4.71, 7.84, 18.901], [3.205, 6.989, 26.159], [3.204, 8.241, 24.575], [10.206, 1.74, 26.164], [6.706, 0.273, 24.773], [6.705, 1.738, 26.168], [1.605, 0.189, 20.887], [0.165, 7.16, 20.741], [8.456, 0.59, 26.59], [1.454, 9.655, 25.062], [3.205, 1.739, 26.168], [6.635, 7.162, 18.922], [10.16, 0.803, 17.36], [8.454, 8.286, 26.536], [3.248, 7.964, 22.534], [4.954, 8.284, 26.533], [8.456, 3.032, 26.538], [4.954, 4.401, 25.065], [6.705, 5.52, 24.774], [8.455, 4.407, 25.068], [1.392, 6.896, 22.771], [7.817, 2.654, 18.524], [6.872, 4.213, 21.052], [1.457, 8.284, 26.535], [4.956, 9.655, 25.062], [7.497, 3.878, 15.858], [1.503, 5.504, 21.107], [1.457, 5.843, 26.592], [2.565, 7.662, 17.206], [6.7, 2.994, 24.587], [9.612, 1.78, 20.729], [4.94, 1.596, 22.738], [9.727, 1.864, 18.736], [1.225, 1.547, 19.397], [0.619, 5.42, 16.447], [10.319, 7.084, 15.359], [8.124, 2.46, 14.986], [3.148, 8.322, 15.194], [6.885, 8.656, 17.28], [5.107, 2.507, 18.212], [1.43, 8.548, 14.867], [10.371, 8.173, 22.378], [8.917, 9.906, 16.313], [6.429, 4.174, 17.704], [4.713, 4.891, 16.495], [8.412, 5.415, 21.152], [3.659, 9.169, 18.252], [3.872, 9.67, 16.423], [2.708, 5.507, 17.169], [10.114, 4.455, 21.062], [5.052, 9.38, 22.94], [7.406, 1.017, 16.384], [1.686, 5.71, 19.081], [6.612, 1.393, 20.818], [10.192, 3.585, 18.153], [1.393, 9.381, 22.878], [5.483, 5.466, 19.166], [10.019, 8.288, 17.189], [8.654, 6.853, 22.436], [10.017, 3.044, 15.599], [4.858, 10.499, 19.009], [8.288, 0.188, 19.09], [3.2, 4.002, 20.734], [0.74, 7.668, 18.678], [3.047, 2.64, 18.927], [3.337, 6.355, 14.996], [1.5, 4.118, 22.83]]}, "structure_after_r2SCAN": {"cell_angstrom": [10.5, 10.5, 32.0], "elements": "O O Si O Si Si Si O O O O Si O O O O O O O Si O Si O Si O Si Si O O Si O Si O O O O O Si O O Si O Si Si O O Si O O O O Si Si O O O Si O Si O O O O O O O O Si O Si Si O Hf O O Hf O Hf O O Hf O Hf O O O O O Hf Hf O O Hf O O O O Hf O O Hf O O O O O O O Hf Hf O O O O Hf O Hf O Hf Hf O O Hf Hf Hf O O Hf O O Hf O Hf O O O O Hf O Hf O O O O O Nb O O Tm Nb Nb O O O Nb Tm Tm O Nb Nb O Tm O O O O O O O O O O O O O O Tm Tm O O", "tags": "011100011011011010010101011011011011110001000101111110110001100010011101221111111222212112211211212112111122122121222221122211212222211122112121111111111111111111111111111111111111", "positions_angstrom": [[1.367, 3.552, 9.434], [1.164, 4.897, 11.556], [8.0, 5.036, 10.694], [5.444, 4.75, 13.823], [2.68, 0.043, 7.639], [1.785, 3.06, 7.938], [7.221, 2.867, 6.323], [3.896, 0.467, 12.161], [8.782, 9.065, 11.327], [1.906, 1.447, 7.871], [7.751, 1.042, 11.367], [4.578, 9.512, 12.154], [5.672, 4.278, 9.026], [9.659, 0.646, 14.323], [6.159, 9.545, 11.797], [3.459, 10.0, 8.985], [4.286, 8.897, 13.646], [0.466, 3.497, 7.013], [2.461, 7.602, 8.965], [3.01, 1.69, 12.757], [6.526, 1.433, 5.922], [0.761, 3.844, 16.628], [8.234, 2.994, 7.675], [7.498, 9.994, 10.974], [9.153, 5.465, 6.945], [5.153, 5.744, 15.035], [8.746, 2.288, 11.662], [6.089, 9.77, 7.156], [10.227, 1.62, 11.807], [5.409, 3.153, 13.376], [8.081, 5.749, 9.264], [10.4, 8.881, 11.2], [2.516, 2.578, 11.519], [5.876, 3.805, 6.536], [1.704, 1.195, 13.58], [9.03, 5.658, 11.736], [6.456, 5.347, 11.156], [2.194, 3.966, 10.779], [10.291, 7.312, 8.258], [7.688, 7.738, 7.733], [4.943, 3.433, 7.846], [8.67, 3.037, 13.114], [8.811, 6.591, 8.066], [9.366, 3.856, 6.793], [3.839, 0.305, 6.491], [3.825, 8.509, 11.127], [5.399, 0.698, 6.888], [3.661, 4.719, 10.623], [0.196, 5.992, 13.674], [8.561, 8.059, 15.125], [6.057, 7.117, 15.14], [0.076, 5.95, 12.109], [7.331, 7.604, 16.045], [5.242, 8.067, 8.946], [8.394, 3.446, 10.59], [3.938, 2.562, 13.762], [3.756, 8.474, 9.517], [8.5, 3.417, 5.403], [6.584, 8.789, 8.323], [5.458, 3.137, 11.725], [0.387, 7.37, 11.404], [1.533, 9.385, 7.342], [3.312, 3.668, 7.636], [7.314, 9.8, 9.372], [6.519, 2.302, 14.162], [0.505, 9.265, 9.735], [5.182, 1.82, 8.078], [0.236, 0.7, 13.077], [7.552, 6.361, 17.102], [5.264, 4.365, 10.636], [1.046, 8.33, 8.521], [0.512, 9.74, 12.425], [8.875, 9.705, 24.98], [5.377, 0.641, 26.507], [8.785, 1.614, 22.692], [5.38, 0.216, 21.193], [10.635, 9.663, 20.922], [5.354, 5.506, 21.122], [8.847, 6.193, 19.363], [5.319, 4.183, 22.74], [10.532, 2.889, 22.367], [10.623, 5.573, 24.698], [1.871, 4.454, 24.984], [3.625, 0.317, 24.695], [3.624, 5.565, 24.689], [2.352, 3.459, 17.033], [10.625, 0.322, 24.687], [7.098, 9.375, 20.828], [3.583, 2.812, 22.338], [7.125, 7.041, 26.08], [1.873, 0.639, 26.508], [7.033, 6.783, 20.912], [6.97, 1.168, 18.218], [1.87, 3.082, 26.458], [5.407, 6.924, 22.696], [8.862, 4.168, 22.882], [5.37, 3.083, 26.462], [7.12, 2.794, 22.395], [3.623, 3.039, 24.502], [3.652, 6.624, 20.996], [8.758, 0.235, 21.112], [8.872, 5.893, 26.514], [2.299, 9.489, 19.01], [3.669, 9.495, 21.083], [3.776, 1.481, 20.712], [1.768, 1.688, 22.296], [10.624, 8.296, 24.501], [7.124, 8.294, 24.497], [7.123, 8.107, 22.431], [10.625, 7.043, 26.086], [5.374, 5.892, 26.503], [8.921, 9.374, 22.794], [10.625, 3.046, 24.5], [5.089, 7.943, 18.87], [3.625, 7.038, 26.077], [3.624, 8.291, 24.493], [10.626, 1.79, 26.082], [7.126, 0.322, 24.69], [7.125, 1.788, 26.085], [1.984, 0.256, 20.804], [0.509, 7.166, 20.692], [8.876, 0.64, 26.508], [1.874, 9.705, 24.979], [3.625, 1.788, 26.086], [7.014, 7.272, 18.855], [10.559, 0.866, 17.254], [8.874, 8.335, 26.453], [3.649, 8.024, 22.452], [5.374, 8.333, 26.451], [8.876, 3.081, 26.456], [5.374, 4.45, 24.983], [7.125, 5.569, 24.692], [8.875, 4.457, 24.985], [1.793, 6.964, 22.702], [8.208, 2.717, 18.477], [7.296, 4.287, 20.969], [1.876, 8.333, 26.452], [5.376, 9.704, 24.979], [7.829, 4.018, 15.75], [1.909, 5.55, 21.029], [1.876, 5.892, 26.509], [2.88, 7.719, 17.198], [7.119, 3.043, 24.504], [10.071, 1.792, 20.657], [5.344, 1.658, 22.662], [10.115, 1.894, 18.647], [1.634, 1.564, 19.291], [0.956, 5.476, 16.425], [10.52, 7.08, 15.34], [8.389, 2.546, 14.907], [3.349, 8.372, 15.184], [7.161, 8.774, 17.213], [5.521, 2.611, 18.142], [1.62, 8.558, 14.87], [10.769, 8.216, 22.304], [9.23, 9.996, 16.238], [6.848, 4.275, 17.631], [5.079, 4.981, 16.458], [8.834, 5.491, 21.058], [4.005, 9.244, 18.2], [4.146, 9.725, 16.376], [3.056, 5.555, 17.117], [10.519, 4.488, 20.993], [5.471, 9.446, 22.857], [7.74, 1.119, 16.341], [2.055, 5.761, 19.038], [7.015, 1.456, 20.747], [10.555, 3.634, 18.102], [1.787, 9.441, 22.808], [5.882, 5.573, 19.099], [10.281, 8.34, 17.164], [9.056, 6.914, 22.378], [10.317, 3.118, 15.549], [5.181, 10.613, 18.942], [8.688, 0.258, 19.008], [3.609, 4.057, 20.645], [1.06, 7.729, 18.612], [3.457, 2.65, 18.826], [3.627, 6.421, 14.99], [1.926, 4.186, 22.763]]}, "notes_on_the_results": {"known_limit": "Where our DFT code holds a lanthanide's 4f shell in the core, it uses pslibrary's PAW files with an added f projector. That projector was set by agreement with VASP, so a repeat in VASP isn't wholly independent. "}, "run_times": ["melt and quench of 2 cells with the learned potential PET-MAD, 64 runs (180 atoms): 2,581 to 5,042 s each on 4 vCPUs (AMD EPYC, Intel Xeon).", "r²SCAN relaxation in our DFT code, 128 runs (180 atoms): 157 to 736 s each on 16 vCPUs (AMD EPYC, Intel Xeon).", "HSE06 single point in our DFT code, 4 runs (180 atoms): 952 to 1,019 s each on 16 vCPUs (AMD EPYC)."]}